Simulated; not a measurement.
{"formula": "Rb3AgSe2", "space_group": "R-3c", "property": "spin–orbit splittings at the band edges", "method": {"name": "r²SCAN with spin–orbit coupling", "program": "dft", "known_error": "In our tests on 11 semiconductors with no atom heavier than tellurium, r²SCAN's split-off energies were typically 5% under the measured ones (in Carrier and Wei, arXiv:cond-mat/0403409), while its gaps are usually too narrow, and its spin splittings have had only one test against measurement (Sakano et al., arXiv:1205.3005)."}, "notes": ["The bands, and so the gap, were made self-consistent with spin–orbit coupling, with no atom moved.", "The crystal has an inversion, which with time reversal keeps every level twofold, so no band's spins are split.", "The remaining notes are on the crystal's structure and ground state.", "r²SCAN+rVV10 puts Cu's and Ag's filled d levels too high, so such a compound's gap is typically 0.6 to 1.1 eV too narrow, and can close."], "values": {"r²SCAN_gap_without_the_coupling_eV": 2.36, "r²SCAN_gap_with_the_coupling_eV": 2.26, "valence_top_at": "Γ", "conduction_bottom_at": "Γ", "valence_spin_splitting_meV": 0, "valence_spin_splitting_coefficient_α_eV_Å": 0, "conduction_spin_splitting_meV": 0, "conduction_spin_splitting_coefficient_α_eV_Å": 0}, "structure": {"cell": {"a": 9.208, "c": 18.917}, "sites": [["Rb", "18e", 0.2819, 0, 0.25], ["Ag", "6b", 0, 0, 0], ["Se", "12c", 0, 0, 0.1296]], "relaxed_in": "r²SCAN+rVV10", "starting_structure": "a calculated one from the Open Quantum Materials Database"}, "ground_state": {"method": "r²SCAN+rVV10", "program": "dft", "energy_above_hull_meV_per_atom": 1, "magnetic_order": "none"}, "notes_on_the_results": {"notes": ["Without the coupling, neither edge is a threefold level that lies clear of the other bands, so no split-off energy is given."]}, "run_times": {"this_property": ["r²SCAN single point, 2 runs (12 atoms): 13 s (3×3×3 k-mesh) and 21 s (80 k-points) on 4 vCPUs (Intel Xeon).", "r²SCAN single point with band energies, 2 runs (12 atoms, 3×3×3 k-mesh): 15 s (bands at 3 k-points) and 32 s (bands at 35 k-points) on 4 vCPUs (Intel Xeon).", "r²SCAN+SOC single point with band energies (12 atoms, 3×3×3 k-mesh, with a search for the band edges over many further k-points): 9 s on 16 vCPUs (AMD EPYC).", "Together these used 7.8 vCPU-minutes."]}}